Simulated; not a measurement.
{"material": "amorphous Ge₃₄Se₆₆", "nominal_atomic_percent": {"Ge": 34.0, "Se": 66.0}, "how_its_cells_were_made": "A learned potential (a NEP) cooled 6 melts of about 100 atoms (starting temperature 1200 K) at 0.7 K/ps, under 0.3 GPa, and another, PET-MAD, annealed them. VASP, in r²SCAN+rVV10 without spin, then relaxed each glass's atoms and volume at 0 K. The melts were cooled under a load, which was chosen to bring six trial glasses near their measured densities. So fast a quench leaves more disorder than a real glass has, and the composition may really crystallise or unmix.", "cell": "Number 3 of 6. One cell's values scatter about the glass's.", "atoms_in_the_cell": {"Ge": 34, "Se": 66}, "structure": {"method": "A learned potential's quench, last relaxed in r²SCAN+rVV10 by our DFT code.", "cubic_cell_side_angstrom": 14.413, "positions_angstrom": {"Ge": [[7.64, 7.23, 5.33], [9.17, 3.96, 5.38], [13.72, 11.11, 5.58], [4.02, 7.77, 10.16], [2.34, 4.91, 8.47], [9.51, 9.97, 3.61], [9.24, 3.59, 12.54], [13.34, 4.77, 1.87], [8.47, 12.02, 11.17], [2.68, 12.21, 13.8], [5.61, 4.43, 5.76], [1.63, 13.14, 7.56], [12.24, 7.81, 10.34], [5.8, 3.75, 14.27], [14.02, 13.84, 14.12], [10.89, 1.48, 7.27], [3.39, 4.79, 12.05], [6.71, 14.12, 12.73], [11.31, 4.18, 10.46], [11.59, 12.83, 4.29], [1.22, 7.08, 3.31], [10.06, 9.18, 7.08], [4.76, 13.84, 1.72], [4.24, 14.03, 5.39], [9.91, 0.7, 10.27], [0.48, 13.68, 10.7], [6.49, 9.42, 9.45], [3.35, 5.89, 1.28], [12.21, 7.51, 14.15], [2.17, 2.31, 6.71], [14.36, 10.07, 12.8], [12.59, 1.67, 2.23], [2.86, 1.46, 13.15], [6.87, 1.55, 3.87]], "Se": [[8.39, 12.43, 13.48], [2.17, 7.96, 1.33], [11.58, 3.89, 12.78], [8.82, 11.21, 7.25], [0.33, 1.44, 13.22], [6.6, 13.19, 10.41], [13.91, 5.81, 14.2], [2.4, 4.22, 14.17], [9.17, 1.91, 4.16], [8.79, 5.75, 3.88], [5.3, 6.76, 5.57], [11.95, 14.31, 0.73], [2.53, 7.22, 8.33], [3.98, 13.04, 7.52], [6.63, 10.43, 7.31], [13.09, 11.3, 3.27], [12.66, 5.72, 9.26], [11.99, 1.93, 9.68], [0.75, 11.72, 9.17], [6.97, 0.34, 1.84], [11.09, 8.87, 4.95], [6.38, 0.44, 5.88], [1.05, 12.58, 1.08], [11.9, 9.45, 8.62], [8.99, 4.62, 10.39], [4.25, 12.48, 3.61], [11.14, 3.91, 6.57], [2.3, 10.06, 12.94], [1.02, 0.97, 8.28], [5.52, 3.98, 11.69], [13.36, 6.47, 3.54], [13.24, 9.56, 0.38], [2.64, 1.28, 4.66], [4.92, 12.06, 0.14], [2.56, 5.09, 3.41], [4.21, 3.42, 7.67], [9.84, 9.64, 1.29], [9.38, 12.39, 3.57], [8.39, 9.67, 10.81], [6.18, 7.05, 9.6], [0.26, 2.84, 2.35], [5.58, 6.09, 0.78], [8.76, 7.26, 7.47], [9.07, 1.19, 12.46], [10.25, 7.33, 1.11], [8.64, 1.3, 8.44], [10.82, 7.74, 12.21], [3.16, 7.11, 12.23], [1.03, 12.68, 5.34], [7.5, 3.98, 7.06], [13.41, 12.28, 12.28], [10.55, 12.85, 10.26], [8.23, 4.37, 0.03], [2.84, 13.57, 11.87], [1.77, 8.84, 4.82], [5.5, 3.47, 3.61], [7.3, 9.21, 4.07], [12.4, 0.67, 4.39], [3.22, 1.1, 1.25], [1.76, 3.88, 10.51], [11.92, 12.28, 6.62], [4.32, 10.11, 10.16], [14.41, 8.57, 10.98], [0.84, 4.28, 6.74], [11.23, 3.65, 1.92], [14.41, 8.96, 6.39]]}}, "density": {"method": "The volume that VASP's r²SCAN+rVV10 gave after the learned potential's quench.", "known_error": "It was about 4% under the measured density in 32 chalcogenide glasses and films.", "g_per_cm3": 4.26}, "thermal_conductivity": {"method": "Calculated by the harmonic theory of Allen and Feldman, in r²SCAN+rVV10 without spin, by our plane-wave PAW DFT code. That relaxed the cell's atoms again at its volume, to 0.003 eV/Å, and found its force constants by perturbation theory, at 300 eV and Γ. They were interpolated to 4×4×4 wavevectors, with the long-ranged forces of the Born charges. A mode's diffusivity sums its couplings to the others by the heat flux, and we gave that sum's delta function a Gaussian's standard deviation of 0.41 meV, which is four spacings of the lower half of the modes. The modes have Bose–Einstein statistics, and the structure is frozen at every temperature. Anharmonicity, the long free paths of sound waves, any electrons' heat and a film's interfaces are left out.", "known_error": "It usually reads low, and it failed its check on changes. For about 35 chalcogenide glasses and films at room temperature, it gave a median of about 0.75 of the measured value, and 0.6 to 1.15 for eight in ten. Most bulk selenides read about 0.7, as did Ge₂Sb₂Te₅, the best-measured film, while one laboratory's films and two Te-rich glasses mostly read high. It followed the changes among bulk Ge–Ga–Se glasses, but among like tellurides it did worse than assuming none. Other temperatures are unchecked, and many such glasses soften or crystallise below 600 K.", "at_300_k_w_per_m_k": 0.163, "along_x_y_and_z_at_300_k_w_per_m_k": [0.14, 0.196, 0.153], "by_temperature_w_per_m_k": {"100 K": 0.141, "150 K": 0.153, "200 K": 0.158, "250 K": 0.161, "300 K": 0.163, "400 K": 0.165, "500 K": 0.165, "600 K": 0.166}}, "dielectric_response": {"method": "Perturbation theory in r²SCAN+rVV10 by our DFT code, on one shifted k-point, with the ions' part from the harmonic modes at Γ. One soft mode can dominate that part in a cell.", "known_error": "These weren't checked against measurements, and defect levels in a quenched cell's gap can inflate them. In 99 chalcogenide cells the electronic constant was a median 6% above that of a method in VASP, and the static one 9%.", "electronic_dielectric_constant": 6.61, "static_dielectric_constant": 9.29, "mean_born_charges_e": {"Ge": 2.39, "Se": -1.23}}, "run_times": ["r²SCAN+rVV10 relaxation, perturbation theory with a field and Allen–Feldman sums in our DFT code (100 atoms): 1,270 s on 16 vCPUs (AMD EPYC)."]}